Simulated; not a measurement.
{"property": "capture of carriers at a defect's level", "host": "monoclinic ZrO₂", "formula": "ZrO2", "space_group": "P2_1/c", "defect": "Pt on a site of Zr", "symbol": "Pt_Zr", "level": "(-2/-3)", "series": ["Capture at the levels of Pt_Zr in monoclinic ZrO₂", "Capture at the (-2/-3) level of Pt_Zr in monoclinic ZrO₂, alone and with a neighbouring defect", "Capture at the (-2/-3) level of defects on a site of Zr in monoclinic ZrO₂", "Capture at the (-2/-3) level of Pt on a cation's site, in several hosts"], "method": "Every value is calculated by DFT, and not measured, in our plane-wave PAW DFT code. Each is under its method's name: the screened hybrid HSE06; DD-r²SCAN, which is r²SCAN with a share of 1/ε∞ = 0.206 of unscreened exact exchange; the middle-range hybrid HISS; or plain r²SCAN, whose gap is too narrow. The cell has 144 sites, on r²SCAN's lattice, with one mean-value k-point and smooth cutoffs centred on 510 eV (HSE06 and HISS) and 570 eV (DD-r²SCAN and r²SCAN). Each charge's start came from a search of many sites, shapes and spins in r²SCAN and HSE06. HSE06 relaxed those starts. To find two states that a downhill path joins, one charge's structure is then given the other charge and relaxed. Each method relaxed both states at those spins, and followed each along the line through the minima, with closed shells kept unpolarised. Lower electronic states were searched for at both minima's structures, and not at the other points. The points take a looser SCF tolerance than the default, which moved a test's energy by under 0.2 meV. Where the carrier leaves its orbital on the defect, the difference of the two curves is extended as a straight line. Levels have Kumagai and Oba's correction (Phys. Rev. B 89, 195205), and count from that method's own band edges. The ions beyond the cell are added, as a second vibration that a point charge displaces, to the relaxation energies, Huang–Rhys factors, light, barriers and cross-sections. Cross-sections follow Alkauskas, Yan and Van de Walle (Phys. Rev. B 90, 075202), on each method's anharmonic curves. All take HSE06's electron–phonon coupling with the bands within 26 meV of the edge, uncorrected for the cell's charge, and a point charge's Sommerfeld factor at HSE06's harmonic mean mass. That analysis is by our own code. There is no spin–orbit coupling, dispersion term, vibrational entropy or narrowing of the gap by vibrations.", "lab_check": {"result": "This kind missed most of the marks that were set before it was compared with measurements. Only its levels passed. The figures are HSE06's, mostly for Si, Ge and GaN, and no gate oxide or silicon nitride was checked.", "levels": "Passed in HSE06 and DD-r²SCAN, and missed in the other two. 55 of 57 were found, and missed by 0.13 eV on average (10% of the gap), and by up to 0.67. DD-r²SCAN's missed by 0.13, HISS's by 0.18 and r²SCAN's by 0.28. Differences within a host missed by 0.14 eV, which is 90% of their mean size, though those over 0.2 eV had the right sign in 93% of pairs. The only three in oxides (Ga₂O₃ and ZnO) were all about 0.4 eV too shallow (34 to 71% of their depth). HSE06's gaps of GaN and AlN are 8% too narrow, and the other hybrids' 5 to 16% too wide. Oxides' gaps may be further off.", "relaxation_energies": "Missed. 20 were too large by 0.17 eV on average (53% of the measured mean), as an offset and not a factor, and the other hybrids' were larger still. In GaN about 0.07 eV of that comes from how the measured ones are defined. Changes within a host were good to 28%, and those over 0.1 eV had the right sign in 96% of pairs. Ten phonon energies were 37% too low, largely as they leave out the ions beyond the cell.", "light": "Missed. All 16 energies were too low, by 0.45 eV on average (17%; DD-r²SCAN's missed by 12% and HISS's by 11%) and by up to 1.3 in ZnO, though changes over 0.2 eV within a host all had the right sign. Ten widths in GaN were within 11% on average, but their order was unreliable.", "cross_sections": "Missed badly. 30 of 44 got a value. The 16 that release under three times their relaxation energy were off by a median factor of 10, and by up to 10⁵. The other 14 were off by a median factor of about 6,000, and by up to 10¹⁰ or more, nearly all too low, as were all 7 at attractive centres.", "barriers": "Missed. The cross-sections' own had a value for only 11, which missed by 0.02 eV on average, or as much as their size. Of the 16 classical barriers on the curves, 8 were under 0.1 eV, and the rest were 0.12 to 2.3 eV. So a high barrier or a small cross-section here doesn't show that the real capture is slow."}, "known_error": "A random sample, of 69 levels of 25 defects, was repeated in HSE06 in a cell about twice as large, at one k-point. In gaps over 2 eV the levels moved by 0.3% of the gap on average, the relaxation energies by 1.5% of their mean and the barriers by 5% of theirs. In narrower gaps those were 1.3%, 7% and 27%, the last mostly in a few cases. Cross-sections typically moved under twofold, but at worst by over 10⁵ (in Ge). By the later, fuller set of those repeats, about one in nine distances between the minima, and one in seven Huang–Rhys factors, moved by 10% or more. Searching 26 crossings in all coordinates changed their barriers by about 20% of their mean, and lowered 5 by over 0.1 eV. In a small cell, VASP's HSE06 repeated 172 sums of the two relaxation energies to 0.3% of their mean in the wider gaps, and to 0.5% in the narrower. In one more it ended in another electronic state, and was 55% higher. A barrier that rests on an extended curve is rough. Searching 47 defects again, with three times the random moves, found a state that was over 0.1 eV lower at 5 of their 154 stable charges (3%), all in oxides.", "definitions": "Q is the mass-weighted distance along the straight line from the higher charge's minimum (x = 0) to the lower's (x = 1). A charge's relaxation energy is its energy at the other's structure above its own minimum. Its phonon energy is from the cell's curvature along Q about that minimum, and its Huang–Rhys factor counts the phonons in its relaxation. A barrier on the curves is the least classical energy at which the two states meet, with the carrier at its band's edge. Tunnelling or a crossing off the line can make a real activation energy far lower, and a repulsive centre's field adds to it. Marcus's is (released − λ)²/4λ, for the mean relaxation energy λ, where the two are within twofold. A capture is inverted if it releases more than the final charge's relaxation energy. Light's energies are vertical ones, between the level and that band's edge. They're given where they lie in the gap and both charges keep the carrier on the defect, and don't show that it glows. A width is at half height, for a Gaussian. It takes one vibration along the line for all those in the cell, and so is narrower than they would give wherever soft and stiff ones both take part. A cross-section is for direct capture by many phonons alone, into one final structure, and is the coefficient over √(3kT/m), with the density-of-states mass. It leaves out capture through excited or hydrogen-like states, other vibrations, Auger capture and light, so a real one can be far larger. The carrier is taken to be in its band, though many oxides trap holes by themselves. A host's atom between the sites, with an empty site beside it, has sometimes just swung aside by about 1 Å, with its bonds whole. A small v is a vacancy.", "notes_with_values_in_HSE06_unless_they_name_another_method": ["In this host HSE06 traps a hole with no defect, about 0.18 eV from its band's edge. So a defect binds one only by as much as its level is deeper than that.", "Some of these results are doubtful; see the notes after them."], "band_gap_eV": {"HSE06": 5.29, "DD-r²SCAN": 6.01, "HISS": 6.14, "r²SCAN": 4.15}, "level_above_valence_band_eV": {"HSE06": 5.04, "DD-r²SCAN": 5.39, "HISS": 5.79, "r²SCAN": 4.23}, "distance_between_the_minima_u½Å": {"HSE06": 2.53, "DD-r²SCAN": 2.49, "HISS": 2.49, "r²SCAN": 2.44}, "longest_move_of_an_atom_Å": {"HSE06": 0.31, "DD-r²SCAN": 0.31, "HISS": 0.32, "r²SCAN": 0.29}, "part_of_each_relaxation_energy_from_ions_beyond_the_cell_eV": 0.27, "states": [{"charge": -2, "net_spin_μB": 0, "structure_in_HSE06": "One Pt lies 0.86 Å from a 7-fold site of Zr, with 4 O at 1.97 to 2.04 Å and 1 Zr at 2.87 Å.", "relaxation_energy_eV": {"HSE06": 1.61, "DD-r²SCAN": 1.67, "HISS": 1.76, "r²SCAN": 1.45}, "phonon_energy_meV": {"HSE06": 47, "DD-r²SCAN": 49, "HISS": 50, "r²SCAN": 45}, "Huang_Rhys_factor": {"HSE06": 32.0, "DD-r²SCAN": 32.0, "HISS": 33.0, "r²SCAN": 29.0}}, {"charge": -3, "net_spin_μB": 1, "structure_in_HSE06": "One Pt lies 0.95 Å from a 7-fold site of Zr, with 4 O at 2.02 to 2.33 Å and 1 Zr at 2.79 Å.", "relaxation_is_a_rough_one_from_an_extended_curve_in": "HSE06, DD-r²SCAN, HISS and r²SCAN", "relaxation_energy_eV": {"HSE06": 1.19, "DD-r²SCAN": 1.29, "HISS": 1.42, "r²SCAN": 1.07}, "phonon_energy_meV": {"HSE06": 37, "DD-r²SCAN": 39, "HISS": 40, "r²SCAN": 34}, "Huang_Rhys_factor": {"HSE06": 28.0, "DD-r²SCAN": 30.0, "HISS": 32.0, "r²SCAN": 27.0}}], "electron_capture": {"reaction": "Pt_Zr(-2) + e⁻ → Pt_Zr(-3)", "centre": "repulsive", "energy_released_eV": {"HSE06": 0.25, "DD-r²SCAN": 0.62, "HISS": 0.35, "r²SCAN": -0.08}, "barrier_rests_on_an_extended_curve_in": "DD-r²SCAN and r²SCAN", "Marcus's_barrier_eV": {"HSE06": 0.24, "DD-r²SCAN": 0.12, "HISS": 0.24, "r²SCAN": 0.36}, "absorbed_light_that_frees_the_carrier_eV": {"HSE06": 1.86, "DD-r²SCAN": 2.29, "HISS": 2.1, "r²SCAN": 1.36}, "doubts_on_the_cross_section": "The coupling along the line is very weak, as it is where symmetry forbids it, so other vibrations, or a band just past the edge, may carry the capture.", "direct_multiphonon_cross_section_at_300_K_cm²": {"HSE06": 8.2e-24, "DD-r²SCAN": 1.4e-21, "HISS": 6.9e-24, "r²SCAN": "under 1e-24"}, "its_range_among_the_hybrids_in_decades": 2.3, "in_HSE06": {"coupling_eV_per_u½Å": 0.0034, "coupling_taken_at": "Pt_Zr(-3)", "Sommerfeld_factor_at_300_K": 0.00028, "coefficient_at_300_K_cm³_per_s": 5.5e-17, "cross_section_cm²": {"150 K": "under 1e-24", "450 K": 2.5e-22}, "its_activation_energy_near_300_K_eV": 0.24}}, "hole_capture": {"reaction": "Pt_Zr(-3) + h⁺ → Pt_Zr(-2)", "centre": "attractive", "energy_released_eV": {"HSE06": 5.04, "DD-r²SCAN": 5.39, "HISS": 5.79, "r²SCAN": 4.23}, "barrier_rests_on_an_extended_curve_in": "HSE06", "barrier_on_the_curves_eV": {"DD-r²SCAN": "over 2.5", "HISS": "over 2.5"}, "Marcus's_barrier_eV": {"HSE06": 2.36, "DD-r²SCAN": "over 2.5", "HISS": "over 2.5", "r²SCAN": 1.76}, "emitted_light_eV": {"HSE06": 3.43, "DD-r²SCAN": 3.72, "HISS": 4.03, "r²SCAN": 2.79}, "its_width_at_0_K_eV": {"HSE06": 0.64, "DD-r²SCAN": 0.66, "HISS": 0.68, "r²SCAN": 0.62}, "doubts_on_the_cross_section": "In HSE06 the capture releases over three times its relaxation energy, where one vibration gives far too little, and other routes usually take over. An attractive centre often captures much faster through its hydrogen-like states.", "direct_multiphonon_cross_section_at_300_K_cm²": {"HSE06": "under 1e-24", "DD-r²SCAN": "under 1e-24", "HISS": "under 1e-24", "r²SCAN": "under 1e-24"}, "in_HSE06": {"coupling_eV_per_u½Å": 0.012, "coupling_taken_at": "Pt_Zr(-3)", "Sommerfeld_factor_at_300_K": 39.0}}, "agreement_between_methods": {"the_level_lies": {"in the gap's upper half": "HSE06, DD-r²SCAN and HISS", "outside the gap": "r²SCAN"}, "the_lower_barrier_on_the_curves_is": {"the electron's": "HSE06, DD-r²SCAN, HISS and r²SCAN"}, "the_electron's_capture_is": {"not inverted": "HSE06, DD-r²SCAN, HISS and r²SCAN"}, "the_hole's_capture_is": {"inverted": "HSE06, DD-r²SCAN, HISS and r²SCAN"}, "range_of_λ_among_the_hybrids_as_percent_of_its_mean": 13}, "atoms_in_HSE06": {"orbital_that_takes_the_carrier": "By Löwdin's projections at x = 0.5 and one k-point, which can make like atoms differ, it has 49% on Pt1 (mostly d), 10% on O4 (mostly p) and 8% on O3 (mostly p), and 2% on the half of the atoms that is furthest from the defect.", "bonds_and_near_distances_that_change_most_Å_from_-2_to_-3": ["O4–Pt1 2.037 → 2.331", "O3–Pt1 2.020 → 2.211", "O4–Zr3 2.248 → 2.103", "Zr2–O3 2.156 → 2.063", "Zr1–Pt1 2.872 → 2.789", "Zr4–O3 2.039 → 1.970"], "columns": "atom | place at x = 0, in Å from the defect's middle | move to x = 1, in Å | moments at x = 0 and 1, in μB | Bader charges likewise", "nearest_atoms": ["Pt1 | 0.00 0.00 0.00 | 0.00 0.04 0.09 | 0.00 0.63 | 0.94 0.53", "O1 | -0.89 -1.75 -0.16 | 0.00 0.00 0.02 | 0.00 0.02 | -1.21 -1.23", "O2 | 1.02 1.61 0.64 | 0.05 0.05 0.06 | 0.00 0.01 | -1.28 -1.29", "O3 | -1.49 0.97 -0.96 | -0.07 0.11 -0.12 | 0.00 0.07 | -1.23 -1.26", "O4 | 1.48 -1.10 0.87 | 0.21 -0.20 0.12 | 0.00 0.14 | -1.27 -1.30", "Zr1 | -0.18 -2.22 1.81 | 0.03 0.04 -0.04 | 0.00 0.01 | 2.70 2.67", "Zr2 | -2.06 0.35 -2.94 | -0.01 0.03 -0.01 | 0.00 0.01 | 2.71 2.71", "Zr3 | 2.50 -2.61 -0.45 | 0.01 0.00 0.01 | 0.00 0.02 | 2.73 2.72", "Zr4 | -2.62 2.56 -0.36 | -0.02 0.01 -0.02 | 0.00 0.02 | 2.71 2.69", "Zr5 | -2.63 -2.69 -0.39 | 0.02 0.01 0.01 | 0.00 0.01 | 2.71 2.70", "O5 | 3.29 -3.31 1.51 | 0.08 -0.10 -0.03 | 0.00 0.01 | -1.34 -1.34"]}, "curves_in_HSE06": {"columns": "x | Q in u½Å | the cell's energy in eV above its own minimum, of Pt_Zr(-2) | of Pt_Zr(-3). Brackets mark a point that the curve leaves out, as one charge's electrons are changing their state there or before it, and a dash one that wasn't obtained.", "points": ["-1.09 | -2.75 | 2.633 | (3.176)", "-0.83 | -2.10 | 1.429 | (1.985)", "-0.57 | -1.44 | 0.626 | (1.197)", "-0.30 | -0.77 | 0.165 | (0.749)", "0.00 | 0.00 | 0.000 | (0.597)", "0.25 | 0.63 | 0.099 | 0.531", "0.50 | 1.27 | 0.373 | 0.253", "0.75 | 1.90 | 0.795 | 0.065", "1.00 | 2.53 | 1.343 | 0.000", "1.37 | 3.47 | 2.336 | 0.142", "1.76 | 4.46 | 3.574 | 0.592", "2.18 | 5.52 | 5.044 | 1.383", "2.64 | 6.69 | (6.781) | 2.572"]}, "host_crystal": {"primitive_cell_Å": ["5.1534 0.0000 -0.0098", "0.0000 5.2249 0.0000", "-0.8617 0.0000 5.2606"], "supercell_matrix": [[-1, -2, -1], [1, -2, 1], [-2, 1, 1]], "nearest_image_Å": 12.5, "means_over_directions_in_r²SCAN": {"optical_permittivity": 4.86, "static_permittivity": 20.1, "mean_longitudinal_optical_phonon_meV": 87}, "masses_of_one_band_and_valley_in_HSE06": {"electron": {"density_of_states": 3.1, "harmonic_mean": 1.4}, "hole": {"density_of_states": 3.3, "harmonic_mean": 2.6}}}, "notes_on_the_results": {"notes_with_values_in_HSE06_unless_they_name_another_method": ["Pt_Zr(-3) is never the lowest charge (a negative U), by at least 0.65 eV: -2 and -4 are equal at 4.40 eV from the valence band's edge.", "In r²SCAN the level lies outside the gap, so one of the two charges would give up its carrier to a band."]}, "run_times": ["HSE06 relaxation and search for lower electronic states in our DFT code, 3 runs (144 atoms): 26 s each on one H100.", "HSE06 in our DFT code: both charges' relaxations, the points of both curves, and the searches for lower electronic states (144 atoms): 201 s on one H100.", "HSE06 relaxation of the perfect supercell, and band edges in the primitive cell, in our DFT code (144 atoms): 16 s on one H200.", "HSE06 electron–phonon couplings with the band edges in our DFT code (144 atoms): 100 s on one H100.", "DD-r²SCAN in our DFT code: both charges' relaxations, the points of both curves, and the searches for lower electronic states (144 atoms): 260 s on one H100.", "DD-r²SCAN relaxation of the perfect supercell, and band edges in the primitive cell, in our DFT code (144 atoms): 15 s on one H200.", "HISS in our DFT code: both charges' relaxations, the points of both curves, and the searches for lower electronic states (144 atoms): 336 s on one H100.", "HISS relaxation of the perfect supercell, and band edges in the primitive cell, in our DFT code (144 atoms): 33 s on one H200.", "r²SCAN in our DFT code: both charges' relaxations, the points of both curves, and the searches for lower electronic states (144 atoms): 948 s on 32 vCPUs (AMD EPYC 9755).", "r²SCAN relaxation of the perfect supercell, and band edges in the primitive cell, in our DFT code (144 atoms): 18 s on 32 vCPUs (Intel Xeon)."]}